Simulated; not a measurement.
{"what": "The passage of one Rh atom through monolayer h-BN with a single B vacancy, at 4% biaxial tension.", "series": ["Metals through monolayer h-BN with a single B vacancy, at 4% biaxial tension (the metal changes)", "Rh through monolayer h-BN with a single B vacancy, under biaxial tension (the strain changes)"], "method": "Plane-wave PAW DFT in our DFT code, with a smooth cutoff about 510 eV, Gaussian smearing of 0.01 eV, a dipole correction and a search for lower electronic states at each minimum and top. Structures, and every value that names no other method, are from r²SCAN+rVV10 on Γ alone, at its own lattice constant. The values of HSE06+rVV10, rev-vdW-DF2, RPBE are single points at those structures, and not their own minima or saddles. HSE06's rVV10 has our DFT code's own fitted damping. RPBE has no dispersion. The periodic cell is neutral, with one guest, and the sheet free-standing, with no substrate, metal film or field. Energies are static, with no zero-point or thermal terms, and with collinear spin and no spin–orbit coupling.", "search": "The learned potential PET-MAD-S 1.6 proposed the structures: it dropped the atom on up to ten spots of each face (or of one, where they're alike) and put it at 16 random places in the sheet, all within 2.3 Å of the defect's middle, and relaxed 11 ways through, of which 1 had its minima relaxed in DFT. The minima and tops given here were then relaxed in r²SCAN+rVV10, with every atom free and the cell fixed, the tops by a climbing elastic band. The atom was also dropped into the widest channel in r²SCAN+rVV10 itself. The path is the lowest over all those hops, which may be joined through copies by symmetry. Hops that looked far lower than the highest weren't climbed. No path was tried on which the atom stays behind in place of one of the sheet's, so a lower route may exist.", "lab_check": "The barriers are unchecked, as we found no measured one for a metal's passage through a known opening. Against related measurements, mostly on supported sheets or bulk crystals, r²SCAN+rVV10 missed two of our marks. Taking a top under the free atom's energy plus 0.3 eV as passable, it gave 4 of 5 reported outcomes (3 of them inferred with DFT's help), but not the only one that was blocked, Au at bilayer silica. For K on graphene it gave a binding 46% (0.46 eV) stronger, and a height just over 7% lower, than those on graphite, against marks of 25% and 7%. It met our marks on 6 bond lengths in graphene's holes (1.2% off on average; 4 are EXAFS fits of N-doped carbon powders) and on adatoms' sites and magnetism (5 of 6 right, but not Co's site).", "known_errors": "The search can miss a lower path or minimum. A second one, with other random starts and twice the effort, moved 5 of 58 random cases' barriers by over 0.1 eV: one down by 0.4 eV (53%), and four up by 8 to 14%. Another learned potential led DFT to a barrier over 0.1 eV lower in 2 of 27 (by 4 to 5%), and to such a deeper minimum in 1 of 28 (by 7% of its binding). Cells about twice as large moved 10 barriers by 0.05 eV on average (1.5% of their mean, but 45% of the smallest), and their binding energies by up to 7%, though the cases that depend most on the k-mesh weren't among them. In 4 cases VASP, on the same structures, differed by up to 0.02 eV in the barrier (at most 8%) and up to 0.13 eV in the binding energy (29% of that one).", "definitions": "A minimum counts if the guest has pulled none of the sheet's atoms from its place and lies within 3.1 Å of the defect's axis, or else only where no other was found. A landing is the lowest such one that an atom dropped from that side relaxed into, which can lie within the sheet, or at which the proposed paths stopped at over 0.5 Å from the middle on that side, if the way from there has the same top. A barrier is the path's top over that landing, so it leaves out the energy to get away again afterwards. The binding energy is the free atom's and the empty sheet's, less that of the deepest minimum that counts, which needn't lie on the path. A height is over the sheet's middle plane, as that lies about the atom. The solid metal is fcc Rh.", "empty_sheet": {"cell": "N36B35", "unstrained_lattice_constant_A": 2.499, "faces_are_alike": true, "widest_straight_channel_radius_to_the_nuclei_A": 1.78, "buckling_A": 0.0, "cell_moment_muB": {"r²SCAN+rVV10": 1.0, "HSE06+rVV10": 1.0, "rev-vdW-DF2": 1.0, "RPBE": 1.0}, "highest_filled_and_lowest_empty_level_from_the_upper_vacuum_eV": {"r²SCAN+rVV10": [-6.18, -4.76], "HSE06+rVV10": [-6.73, -4.4]}, "about": "This is the lowest form that was found from starts near the plain cut. One whose atoms have hopped to other sites could be lower.", "largest_move_as_the_opening_relaxed_A": 0.3}, "free_atom_moment_muB": {"r²SCAN+rVV10": 3.0, "HSE06+rVV10": 3.0, "rev-vdW-DF2": 3.0, "RPBE": 3.0}, "outcome": "In r²SCAN+rVV10 the opening holds the atom 7.2 eV more tightly than the perfect sheet does, so getting away costs more than passing.", "energies": {"barrier_from_above_eV": {"r²SCAN+rVV10": 1.52, "HSE06+rVV10": 1.57, "rev-vdW-DF2": 1.47, "RPBE": 1.68}, "binding_energy_eV": {"r²SCAN+rVV10": 8.51, "HSE06+rVV10": 8.44, "rev-vdW-DF2": 9.1, "RPBE": 7.92}, "top_over_the_free_atom_eV": {"r²SCAN+rVV10": -6.99, "HSE06+rVV10": -6.87, "rev-vdW-DF2": -7.63, "RPBE": -6.25}, "deepest_minimum_over_the_solid_metal_eV": {"r²SCAN+rVV10": -2.72}, "top_over_the_solid_metal_eV": {"r²SCAN+rVV10": -1.21}, "deepest_minimum_over_an_adatom_on_the_perfect_sheet_eV": {"r²SCAN+rVV10": -7.2, "HSE06+rVV10": -7.21, "rev-vdW-DF2": -7.48, "RPBE": -7.03}, "top_over_an_adatom_on_the_perfect_sheet_eV": {"r²SCAN+rVV10": -5.68, "HSE06+rVV10": -5.63, "rev-vdW-DF2": -6.01, "RPBE": -5.36}}, "agreement": {"barrier_from_above": "The 4 functionals span 0.21 eV (14% of r²SCAN+rVV10's value), and agree on the sign.", "binding_energy": "The 4 functionals span 1.18 eV (14% of r²SCAN+rVV10's value), and agree on the sign.", "top_over_the_free_atom": "The 4 functionals span 1.38 eV (20% of r²SCAN+rVV10's value), and agree on the sign."}, "rates": {"about": "log₁₀ of the passages a second of an atom at the upper landing, by Arrhenius's law with an assumed, and not calculated, attempt frequency of 10¹³ per second. It leaves out getting away on the far side, and the atom's leaving by easier ways.", "at_100_C": {"r²SCAN+rVV10": -7.5, "HSE06+rVV10": -8.2, "rev-vdW-DF2": -6.9, "RPBE": -9.7, "spread_in_decades": 2.8}, "at_400_C": {"r²SCAN+rVV10": 1.6, "HSE06+rVV10": 1.2, "rev-vdW-DF2": 2.0, "RPBE": 0.4, "spread_in_decades": 1.6}}, "landing_from_above": {"height_A": 0.91, "nearest_neighbours_A": {"N": [1.91, 1.91, 1.91]}, "guest_hirshfeld_moment_muB": 0.0, "guest_bader_charge_e": 0.89, "largest_move_of_a_sheet_atom_A": 0.19, "cell_moment_muB": {"r²SCAN+rVV10": 0.0, "HSE06+rVV10": 0.0, "rev-vdW-DF2": 0.0, "RPBE": 0.0}, "highest_filled_and_lowest_empty_level_from_the_upper_vacuum_eV": {"r²SCAN+rVV10": [-5.34, -3.22], "HSE06+rVV10": [-6.08, -2.79]}}, "top_of_the_path": {"height_A": 0.0, "nearest_neighbours_A": {"N": [1.83, 1.83, 1.83]}, "guest_hirshfeld_moment_muB": 0.0, "guest_bader_charge_e": 0.84, "largest_move_of_a_sheet_atom_A": 0.08, "cell_moment_muB": {"r²SCAN+rVV10": 0.0, "HSE06+rVV10": 0.0, "rev-vdW-DF2": 0.0, "RPBE": 0.0}, "highest_filled_and_lowest_empty_level_from_the_upper_vacuum_eV": {"r²SCAN+rVV10": [-4.97, -3.53], "HSE06+rVV10": [-5.8, -3.09]}, "energy_of_bending_the_sheet_alone_eV": 0.33}, "path": {"about": "From above to below, in r²SCAN+rVV10. Energies count from the landing from above, and the images' include the smearing's entropy.", "steps": [{"minimum_eV": 0.0, "height_A": 0.91, "nearest_neighbours_A": {"N": [1.91, 1.91, 1.91]}}, {"hop": "climbed", "top_eV": 1.52, "images_height_A": [0.91, 0.66, 0.0, -0.68, -0.91], "images_eV": [0.0, 0.21, 1.52, 0.2, 0.0], "images_cell_moment_muB": [0, 0, 0, 0, 0]}, {"minimum_eV": 0.0, "height_A": -0.91, "nearest_neighbours_A": {"N": [1.91, 1.91, 1.91]}}], "crosses_this_far_from_the_axis_A": 0.0}, "structures": {"about": "Cartesian positions in Å, from r²SCAN+rVV10, of the guest and of 24 of the sheet's atoms about its way.", "cell": [[15.596, 0.0, 0.0], [-7.798, 13.507, 0.0], [0.0, 0.0, 14.0]], "empty": ["N 1.55 -0.91 0.00", "B -1.35 2.31 0.00", "N -0.01 1.80 0.00", "N -1.32 3.81 0.00", "B 1.33 -2.32 0.00", "N 2.64 -3.05 0.00", "B 2.66 0.01 0.00", "N 3.95 -0.76 0.00", "B 1.34 2.30 0.00", "N 2.62 1.51 0.00", "B 0.00 4.53 0.00", "N 1.31 3.80 0.00", "B 3.93 -2.27 0.00", "B 3.91 2.26 0.00", "N -3.95 -0.76 0.00", "B -3.92 -2.26 0.00", "N -2.63 -3.04 0.00", "B -2.66 0.02 0.00", "N -1.54 -0.89 0.00", "B -3.92 2.26 0.00", "N -2.62 1.52 0.00", "B 0.00 -4.52 0.00", "B -1.32 -2.31 0.00", "N 0.00 -3.03 0.00"], "landing_from_above": ["Rh 0.00 0.00 1.00", "N 1.49 -0.86 0.17", "B -1.32 2.32 0.06", "N 0.00 1.72 0.17", "N -1.32 3.81 -0.01", "B 1.35 -2.31 0.06", "N 2.64 -3.04 -0.02", "B 2.67 -0.01 0.05", "N 3.96 -0.76 -0.02", "B 1.32 2.32 0.06", "N 2.61 1.51 0.06", "B 0.00 4.54 -0.02", "N 1.32 3.81 -0.02", "B 3.93 -2.27 -0.03", "B 3.91 2.26 0.01", "N -3.96 -0.76 -0.01", "B -3.93 -2.27 -0.02", "N -2.64 -3.04 -0.01", "B -2.67 -0.01 0.06", "N -1.49 -0.86 0.17", "B -3.91 2.26 0.02", "N -2.61 1.51 0.06", "B 0.00 -4.51 0.01", "B -1.35 -2.31 0.06", "N 0.00 -3.02 0.06"], "top_of_the_path": ["Rh 0.00 0.00 0.00", "N 1.59 -0.92 0.00", "B -1.34 2.37 0.00", "N 0.00 1.84 0.00", "N -1.33 3.84 0.00", "B 1.38 -2.35 0.00", "N 2.66 -3.07 0.00", "B 2.72 -0.02 0.00", "N 3.99 -0.77 0.00", "B 1.35 2.37 0.00", "N 2.62 1.51 0.00", "B 0.00 4.56 0.00", "N 1.33 3.84 0.00", "B 3.95 -2.28 0.00", "B 3.91 2.26 0.00", "N -3.99 -0.77 0.00", "B -3.95 -2.28 0.00", "N -2.66 -3.07 0.00", "B -2.72 -0.02 0.00", "N -1.59 -0.92 0.00", "B -3.91 2.26 0.00", "N -2.62 1.51 0.00", "B 0.00 -4.52 0.00", "B -1.38 -2.35 0.00", "N 0.00 -3.02 0.00"]}, "run_times": ["relaxation with r²SCAN+rVV10 in our DFT code (2 atoms): 4 s on 8 vCPUs (AMD EPYC).", "starting structures, relaxed by the learned potential PET-MAD-S 1.6 (71 atoms): 55 s on 4 vCPUs (AMD EPYC).", "r²SCAN+rVV10 relaxations in our DFT code, with searches for lower electronic states, 17 runs (71 to 72 atoms): 57 to 261 s each on 16 vCPUs (AMD EPYC).", "a search for resting places and paths, by the learned potential PET-MAD-S 1.6 (72 atoms): 264 s on 8 vCPUs (Intel Xeon).", "r²SCAN+rVV10 climbing elastic band in our DFT code, with a search for lower electronic states at its top, 2 runs (72 atoms): 177 to 239 s each on 16 vCPUs (AMD EPYC).", "single points in our DFT code, with searches for lower electronic states, by r²SCAN+rVV10, rev-vdW-DF2, RPBE, 4 runs (1 to 72 atoms): 53 to 193 s each on 16 vCPUs (AMD EPYC).", "HSE06+rVV10 single point in our DFT code, started from r²SCAN+rVV10's, with searches for lower electronic states, 4 runs (1 to 72 atoms): 14 to 28 s each on one H200.", "single points in our DFT code, with searches for lower electronic states, by r²SCAN+rVV10 (71 atoms): 106 s on 16 vCPUs (Intel Xeon).", "r²SCAN+rVV10 relaxation of the solid metal in our DFT code (1 atoms): 10 s on 8 vCPUs (AMD EPYC)."]}